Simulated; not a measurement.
{"formula": "MgZnO2", "space_group": "Pmc2_1", "property": "thermal expansion", "method": {"name": "the quasi-harmonic approximation to first order (Grüneisen's relation), by finite displacements in r²SCAN", "program": "The DFT code for the forces and stresses, with our own scripts for the phonons and their sums", "known_error": "In our test of r²SCAN on 31 insulators without moments, mostly simple and all bonded in three dimensions, the mean coefficient near 300 K was typically 9% from the measured one, and nine in ten were within 20%, while the seven whose axes were compared, all uniaxial, were typically 1 × 10⁻⁶/K off along an axis and 4 at worst, which a crystal that expands more may exceed."}, "notes": ["The phonons are frozen waves at 16 special wavevectors, in supercells of up to 48 atoms, with the crystal pulled and pushed by up to 0.8%.", "The modes and the stiffness are kept as at 0 K, so above 300 K a real crystal's coefficient usually rises further than these do.", "The full quasi-harmonic approximation, which lets the crystal soften as it swells and here, as a simplification, takes each frequency as a straight line in the strain, tends to overshoot in insulators.", "The listed modes are at the volume of 0 K, and their Grüneisen parameters are for pressure from all sides. A single mode's is less sure than a group's, above all at a low frequency.", "Left out are defects, melting and other changes of phase, and any anharmonicity beyond the modes' shift with strain.", "A mean coefficient is over the directions, and at one temperature unless a range is named. The bulk moduli are Reuss's bound. Those at 0 and 300 K are the static lattice's at those temperatures' volumes, so they have only the softening that comes from swelling. The modes are grouped by frequency, and their Grüneisen parameters are weighted by heat capacity. Those, the thermal pressures and any compliances are at the volume of 0 K with zero-point motion, and the mean coefficient is the thermal pressure over three times the modulus there.", "Wavevectors q are in the reciprocal axes of the conventional cell.", "The remaining notes are on the crystal's structure and ground state.", "The gap in r²SCAN is typically 20 to 30% too narrow, by our tests."], "values": {"mean_linear_expansion_at_300_K_1e-6_per_K": 4.7, "expansion_by_axis_at_300_K_1e-6_per_K": {"a": 5.5, "b": 6.1, "c": 2.5}, "thermal_pressure_by_axis_at_300_K_MPa_per_K": {"a": 2.0, "b": 2.0, "c": 1.6}, "compliances_at_0_K_per_TPa": {"S11": 7.74, "S22": 8.1, "S33": 8.33, "S12": -3.04, "S13": -2.56, "S23": -2.71}, "mean_linear_expansion_by_temperature_1e-6_per_K": {"100 K": 0.0, "200 K": 2.7, "300 K": 4.7, "400 K": 5.7, "500 K": 6.3, "700 K": 6.8, "1000 K": 7.1, "1300 K": 7.2}, "mean_linear_expansion_from_300_to_1000_K_1e-6_per_K": 6.5, "fully_quasi_harmonic_expansion_at_300_K_1e-6_per_K": 4.7, "mean_gruneisen_parameter_at_300_K": 0.69, "mean_frequency_by_third_of_the_modes_cm-1": {"lowest": 150, "middle": 385, "highest": 539}, "gruneisen_parameter_by_third_of_the_modes": {"lowest": -0.2, "middle": 1.2, "highest": 1.5}, "part_of_mean_expansion_by_third_of_the_modes_1e-6_per_K": {"lowest": -0.7, "middle": 2.8, "highest": 2.6}, "thermal_pressure_at_300_K_MPa_per_K": 1.9, "zero_point_swelling_percent_of_volume": 0.82, "volume_at_300_K_Å3_per_atom": 11.92, "density_at_300_K_g_per_cm3": 4.24, "static_bulk_modulus_GPa": 136, "bulk_modulus_at_0_K_GPa": 132, "bulk_modulus_at_300_K_GPa": 132, "heat_capacity_at_constant_pressure_at_300_K_J_per_K_mol_atoms": 19.2, "specific_heat_at_300_K_J_per_g_K": 0.63, "calculated_wavevectors": [{"at": "q = (0, 1/6, 0)", "percent_of_zone": 3.7, "modes_as_cm-1_and_gruneisen_parameter": [[32, -1.2], [34, -0.3], [66, 0.9], [99, -1.0], [137, -0.1], [150, 0.1], [156, -0.8], [190, -0.16], [242, 0.52], [290, 0.7], [338, 1.13], [359, 0.95], [410, 2.12], [424, 1.9], [426, 1.42], [462, 1.61], [479, 1.68], [504, 1.47], [528, 1.4], [537, 1.35], [540, 1.86], [546, 1.84], [567, 1.14], [659, 1.16]]}, {"at": "q = (0, 1/2, 0)", "percent_of_zone": 1.9, "modes_as_cm-1_and_gruneisen_parameter": [[80, -0.9], [82, -1.4], [95, 0.1], [100, -0.4], [158, 0.9], [173, -0.11], [177, -0.63], [183, 0.71], [243, 0.7], [260, 0.48], [320, 1.06], [344, 1.19], [409, 2.12], [424, 1.96], [432, 1.39], [459, 1.55], [490, 1.46], [514, 1.41], [516, 1.18], [530, 1.75], [540, 1.86], [545, 1.83], [595, 1.1], [651, 1.17]]}, {"at": "q = (0, 1/6, 1/3)", "percent_of_zone": 7.4, "modes_as_cm-1_and_gruneisen_parameter": [[74, -0.5], [84, 0.0], [104, -0.5], [118, -0.5], [129, -0.5], [143, 0.7], [161, -0.7], [182, -0.32], [205, 0.1], [275, 0.77], [342, 1.06], [352, 1.1], [413, 2.1], [420, 1.99], [445, 1.69], [457, 1.63], [488, 1.67], [501, 1.62], [541, 1.85], [541, 1.31], [544, 1.84], [556, 1.23], [585, 1.11], [626, 1.07]]}, {"at": "q = (0, 1/2, 1/3)", "percent_of_zone": 3.7, "modes_as_cm-1_and_gruneisen_parameter": [[102, -0.4], [103, -0.7], [104, -0.9], [108, -0.6], [169, -0.3], [170, 0.32], [171, -0.67], [189, 0.66], [221, 0.49], [254, 0.83], [325, 0.96], [326, 1.0], [412, 2.12], [419, 2.03], [437, 1.67], [450, 1.69], [491, 1.63], [502, 1.53], [541, 1.85], [544, 1.83], [551, 1.21], [556, 1.34], [606, 1.08], [628, 1.14]]}, {"at": "q = (1/6, 1/6, 0)", "percent_of_zone": 7.4, "modes_as_cm-1_and_gruneisen_parameter": [[60, -1.3], [66, -0.2], [124, 0.7], [128, -0.2], [144, -0.1], [156, 0.1], [218, 0.03], [231, 0.24], [244, 0.43], [285, 0.88], [334, 1.08], [352, 0.96], [424, 1.54], [439, 1.69], [447, 1.77], [475, 1.69], [478, 1.65], [501, 1.49], [519, 1.54], [524, 1.66], [531, 1.43], [547, 1.77], [563, 1.25], [650, 1.22]]}, {"at": "q = (1/6, 1/2, 0)", "percent_of_zone": 3.7, "modes_as_cm-1_and_gruneisen_parameter": [[105, 0.0], [107, -0.6], [109, -0.2], [116, -0.3], [157, 0.6], [170, 0.23], [231, 0.48], [236, 0.07], [251, 0.84], [253, 0.41], [322, 1.08], [342, 1.13], [429, 1.57], [433, 1.76], [443, 1.78], [464, 1.63], [489, 1.55], [507, 1.42], [509, 1.21], [521, 1.85], [542, 1.69], [544, 1.77], [596, 1.17], [634, 1.21]]}, {"at": "q = (1/6, 1/6, 1/3)", "percent_of_zone": 14.8, "modes_as_cm-1_and_gruneisen_parameter": [[91, -0.6], [99, -0.3], [116, -0.9], [128, -0.6], [140, 0.1], [153, 0.3], [203, 0.02], [220, -0.09], [240, 0.43], [275, 0.85], [339, 1.05], [347, 1.1], [423, 1.77], [430, 1.77], [457, 1.75], [469, 1.7], [486, 1.72], [498, 1.68], [532, 1.74], [535, 1.31], [538, 1.69], [557, 1.35], [579, 1.2], [625, 1.17]]}, {"at": "q = (1/6, 1/2, 1/3)", "percent_of_zone": 7.4, "modes_as_cm-1_and_gruneisen_parameter": [[103, -1.3], [105, -0.9], [123, -0.3], [126, 0.0], [161, 0.1], [171, 0.36], [204, -0.11], [213, -0.24], [255, 0.78], [271, 0.91], [327, 0.95], [329, 1.01], [419, 1.85], [428, 1.86], [452, 1.74], [459, 1.69], [488, 1.71], [497, 1.56], [529, 1.8], [534, 1.68], [556, 1.33], [565, 1.41], [596, 1.12], [615, 1.2]]}, {"at": "q = (1/3, 1/6, 0)", "percent_of_zone": 7.4, "modes_as_cm-1_and_gruneisen_parameter": [[102, -0.8], [111, -0.1], [156, -0.1], [164, 0.1], [173, 0.15], [183, 0.64], [223, 0.26], [261, 0.53], [307, 0.43], [325, 0.74], [335, 1.06], [349, 0.85], [425, 1.63], [453, 1.63], [470, 1.65], [481, 1.61], [492, 1.66], [503, 1.51], [505, 1.55], [519, 1.67], [532, 1.58], [537, 1.46], [553, 1.6], [620, 1.24]]}, {"at": "q = (1/3, 1/2, 0)", "percent_of_zone": 3.7, "modes_as_cm-1_and_gruneisen_parameter": [[109, -0.9], [121, -0.8], [125, 0.1], [152, -0.1], [161, -0.1], [177, 0.34], [235, 0.26], [265, 0.62], [296, 0.48], [325, 0.63], [344, 0.92], [347, 1.26], [430, 1.59], [444, 1.61], [471, 1.71], [476, 1.7], [491, 1.66], [498, 1.33], [502, 1.52], [518, 1.91], [536, 1.57], [539, 1.69], [582, 1.22], [598, 1.29]]}, {"at": "q = (1/3, 1/6, 1/3)", "percent_of_zone": 14.8, "modes_as_cm-1_and_gruneisen_parameter": [[106, -1.0], [121, -0.6], [128, -0.9], [148, -0.4], [156, -0.1], [168, 0.1], [220, 0.16], [236, 0.1], [314, 0.69], [327, 0.82], [348, 1.09], [354, 1.02], [426, 1.64], [442, 1.63], [479, 1.7], [484, 1.7], [490, 1.68], [496, 1.78], [521, 1.55], [527, 1.6], [533, 1.53], [543, 1.38], [566, 1.38], [604, 1.24]]}, {"at": "q = (1/3, 1/2, 1/3)", "percent_of_zone": 7.4, "modes_as_cm-1_and_gruneisen_parameter": [[112, -0.9], [114, -1.2], [132, -0.7], [140, -0.3], [153, -0.3], [165, 0.1], [199, -0.27], [215, -0.15], [325, 0.75], [338, 0.94], [350, 0.9], [356, 1.2], [425, 1.69], [439, 1.68], [472, 1.71], [478, 1.58], [491, 1.65], [494, 1.78], [520, 1.87], [522, 1.68], [547, 1.34], [555, 1.39], [576, 1.22], [585, 1.3]]}, {"at": "q = (1/2, 1/6, 0)", "percent_of_zone": 3.7, "modes_as_cm-1_and_gruneisen_parameter": [[131, -0.2], [133, 0.0], [160, -0.3], [173, 0.21], [184, 0.45], [196, 0.13], [215, 0.32], [264, 0.64], [310, 0.41], [337, 0.77], [355, 0.88], [379, 0.82], [426, 1.68], [465, 1.6], [467, 1.59], [483, 1.49], [497, 1.61], [503, 1.62], [505, 1.73], [513, 1.83], [525, 1.46], [543, 1.7], [568, 1.46], [577, 1.19]]}, {"at": "q = (1/2, 1/2, 0)", "percent_of_zone": 1.9, "modes_as_cm-1_and_gruneisen_parameter": [[104, -1.4], [117, -1.4], [135, 0.1], [157, -0.3], [182, -0.09], [182, 0.45], [218, 0.02], [277, 0.54], [308, 0.49], [338, 0.9], [365, 0.66], [373, 1.32], [432, 1.62], [457, 1.48], [468, 1.61], [479, 1.62], [483, 1.78], [506, 1.73], [515, 1.71], [515, 1.91], [547, 1.5], [552, 1.11], [555, 1.44], [556, 1.38]]}, {"at": "q = (1/2, 1/6, 1/3)", "percent_of_zone": 7.4, "modes_as_cm-1_and_gruneisen_parameter": [[112, -0.9], [128, -1.6], [135, -0.1], [161, -0.1], [167, -0.2], [172, 0.18], [212, -0.23], [236, 0.07], [325, 0.81], [338, 0.93], [370, 1.1], [386, 0.92], [433, 1.54], [449, 1.56], [476, 1.71], [493, 1.76], [495, 1.76], [502, 1.71], [512, 1.46], [519, 1.72], [542, 1.35], [545, 1.58], [562, 1.43], [566, 1.24]]}, {"at": "q = (1/2, 1/2, 1/3)", "percent_of_zone": 3.7, "modes_as_cm-1_and_gruneisen_parameter": [[117, -0.8], [121, -0.8], [138, -1.3], [141, -0.6], [152, -0.4], [154, -0.1], [197, -0.44], [207, -0.34], [339, 0.82], [350, 1.02], [381, 0.97], [384, 1.29], [432, 1.58], [449, 1.53], [486, 1.66], [489, 1.7], [498, 1.68], [500, 1.6], [517, 1.89], [517, 1.7], [546, 1.35], [547, 1.38], [551, 1.25], [554, 1.39]]}]}, "structure": {"cell": {"a": 3.265, "b": 5.614, "c": 5.153}, "sites": [["Mg", "2a", 0, 0.1706, 0], ["Zn", "2b", 0.5, 0.3329, 0.5002], ["O", "2a", 0, 0.1638, 0.6163], ["O", "2b", 0.5, 0.3324, 0.1146]], "relaxed_in": "r²SCAN", "starting_structure": "an ordered model of a disordered alloy, made by putting other elements into a structure from the Materials Project or the Crystallography Open Database and relaxing it with the learned potential PET-OMat"}, "ground_state": {"method": "r²SCAN", "program": "dft", "energy_above_hull_meV_per_atom": 51, "magnetic_order": "none"}, "notes_on_the_results": {"notes": ["As a check, a set that samples the zone more coarsely (3 special wavevectors, in supercells of up to 32 atoms) gives a mean coefficient of 4.6 × 10⁻⁶/K and a mean Grüneisen parameter of 0.68. Along an axis the two sets' coefficients differ by up to 0.5 × 10⁻⁶/K. Both sets were chosen by the learned potentials PET-OMAD and PET-MAD, which give 7.1 and 4.2 × 10⁻⁶/K for the mean coefficient, on structures that the potentials relaxed and DFT didn't.", "In the coarser set of wavevectors, the Grüneisen parameters of the groups of modes differ by up to 0.03, and their mean frequencies by up to 1%.", "Modes with a negative Grüneisen parameter cancel 17% of what the rest adds to the mean coefficient. In the coarser set that share is 18%.", "In DFT the crystal has no imaginary mode at the wavevectors that were calculated for these numbers, near the volume that zero-point motion gives it. It is stable throughout the zone in the learned potentials PET-OMAD, PET-MAD and PET-OMat, on structures that the potentials relaxed and DFT didn't.", "A separate calculation of its harmonic spectrum, by frozen waves, found no imaginary mode at its own wavevectors."]}, "run_times": {"this_property": ["The learned potential PET-OMAD, relaxation, and quasi-harmonic phonons in supercells (8-atom unit cell): 83 s on 4 vCPUs (AMD EPYC).", "The learned potential PET-MAD, relaxation, and quasi-harmonic phonons in supercells (8-atom unit cell): 2.0 min on 4 vCPUs (AMD EPYC).", "The learned potential PET-OMat, relaxation, and quasi-harmonic phonons in supercells (8-atom unit cell): 87 s on 4 vCPUs (AMD EPYC).", "r²SCAN single point, 114 runs: from 6 s (8 atoms, 224 k-points) to 34 s (16 atoms, 96 k-points) on 4 vCPUs, summing to 42 min.", "r²SCAN single point, 1302 runs: from 11 s (32 atoms, 40 k-points) to 53 s (48 atoms, 36 k-points) on 16 vCPUs (AMD EPYC), summing to 9.7 h.", "Together these used 158 vCPU-hours."]}}